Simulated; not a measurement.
{"title": "A matched pair for the selective deposition of Mo: MoO₂Cl₂, with SiMe₃(NMe₂) as the inhibitor, on TiC(100) and on HfO₂", "precursor": "MoO₂Cl₂ [dichlorodioxomolybdenum]", "inhibitor": "SiMe₃(NMe₂) [(dimethylamino)trimethylsilane]", "co-reactant": "H₂ [hydrogen]", "series": ["Selective deposition: MoO₂Cl₂ [dichlorodioxomolybdenum], after SiMe₃(NMe₂) [(dimethylamino)trimethylsilane], on two surfaces. The first is each member in turn, and the second is amorphous HfO₂ with 6.7 OH per nm²"], "method": "Plane-wave PAW DFT, on periodic slabs. Learned potentials quenched any glass and proposed the poses and paths, and r²SCAN+rVV10 refined the lowest, so it gives the structures, bond lengths and charges. The other functionals' energies are single points on those structures, with hybrids only where the slab has a gap. A lower pose or path may exist, and only a few sorts of first reaction were searched. On a layer those were up to three sorts at what is left of the surface, and one attack on the inhibitor.", "known_errors": "Such calculations failed our test of whether they predict a measured selectivity. A kinetic rule, which we fixed beforehand, turned their energies into a call of growth on one surface, on the other, or with no selectivity. It was right for 22 of 50 published cases (44%), where always saying “no selectivity” is right for 25. Of the 25 selective cases it got 6 and had 3 backwards, and it called 9 of the other 25 selective. Where all the functionals agreed it was right for 19 of 38. On 24 further cases it got 11, as does that same guess. This tests the slabs, the energies and that rule together, and says nothing of any one energy's accuracy. The simpler comparisons of rates that are given here weren't tested themselves, and neither they nor the methods' agreement should be read as a forecast of whether or where a film grows. Each surface is one small, ideal patch, which is taken to stay as it is. A rate is that of the most reactive site that was found, however scarce, so a face with few such sites can seem as reactive as one with many. Steps, grain boundaries, dirt, later reactions, the precursor's decomposition in the gas and the growth of nuclei are left out, so a ratio of first steps' rates isn't a film's selectivity. This method's transition states missed our check against measurements: r²SCAN+rVV10 put 18 of 19, mostly of small molecules on silicon and metals, lower against the gas than experiments do, and was off by 0.38 eV on average (76% of their mean size, or 3.7 decades in a rate at 250 °C), and rev-vdW-DF2 by 0.30 eV (59%). A second check judged r²SCAN+rVV10's mean errors by pass marks that we fixed beforehand. Its measurements are mostly of small molecules, and its desorptions mostly of weakly bound ones, near 200 K. The 55 free-energy barriers to desorption from metals were 22% off, mostly too high, which passes, but is no better than guessing one value for all (rev-vdW-DF2 was 30% off, mostly too low, and misses). Without Au and Ag r²SCAN+rVV10's error is 32%, which would miss. The 31 on bare oxides and graphite were 18% off, which passes (rev-vdW-DF2 was 29% off, and misses). The 20 prefactors of desorption were 1.5 decades off, mostly too high, which only just passes, but is no better than guessing one value for all. The 16 free-energy barriers to a first reaction on metals were 26% off, mostly too low, which misses (rev-vdW-DF2 was 26% off, mostly too low, and misses). The 14 free-energy barriers to a layer's decomposition on metals were 51% off, mostly too high, which misses, and is no better than guessing one value for all (rev-vdW-DF2 was 50% off, and misses). The worst was four times too high, in a perfect layer that left its fragments no free site, and 3 more layers gave no value. The 10 chances that a precursor reacts at a collision were 4.2 decades off, too high in 8, which misses, and is no better than guessing one value for all (rev-vdW-DF2 was 4.0 decades off, too high in 8, and misses). About half of those references are our estimates from the dose that saturates a face, whereas the calculation is for its best site. The 12 chances that H₂ or CH₄ reacts at a collision with a metal were 1.6 decades off, too high in 12, which passes (rev-vdW-DF2 was 1.0 decades off, too high in 10, and passes). The 43 full layers' densities were 27% off, which misses. On metals the outcome was right for 42 of 43 molecules that react on heating, and 18 of 27 that leave whole, which misses. Another 5 of its slowest cases hadn't ended. No rate was checked for a precursor of Mo, Ru or Hf, on a native oxide, or for any precursor on a layer.", "definitions": "Energies are electronic ones, in eV, with no zero-point term. A binding energy, a top and a reaction energy count from the surface and the molecule apart, and are negative where they lie lower. A reaction's top is its highest saddle, or what stands in for one, and its products may lie higher still. Its barrier is that top above the whole molecule's bound state, as it's given. No barrier was searched between that state and the gas or a path's start, so the desorption barrier is taken as the binding's size. A reaction's values are those of the site where its path was followed, and its product may lie lower at another. A table of the fastest reaction's rates takes each method's own fastest at each temperature. But on a layer each reaction's way in from the gas was followed too, and gives the top where it's the harder step. A layer's loss counts from the intact layer, with any co-reactant apart. It's that of one of the better-held molecules, so a weaker one may go sooner, and the last ones later. A method that has no value for it is given r²SCAN+rVV10's in the fates. Those and the uptakes are a freshly dosed layer's, before any co-reactant. A star marks what is bound to the surface, and ·H a molecule or ligand that has taken up a hydrogen.", "rates": {"about": "Rates are by transition-state theory, from each named method's energies on r²SCAN+rVV10's structures, with a value for each temperature. The spread is the range of the methods' logarithms. rev-vdW-DF2 and optB88-vdW are close kin, so their agreement shows little. Gases are ideal, with their translation, rigid rotation, symmetry number and spin. Calculated vibrations are r²SCAN+rVV10's harmonic ones, of the whole molecule and of the surface's light atoms that it engages. A small imaginary one counts as real, and any under 50 cm⁻¹ is raised to that. Vibrations from the clean face are r²SCAN+rVV10's harmonic ones for the same sort of state without the inhibitor, so they leave out any entropy that crowding takes. Estimated vibrations come from a rule of ours, which turns a gas's rigid motions into soft vibrations and is fitted to calculated ones, so their prefactors are only typical ones. On 919 calculated states, most of them outside that fit, it misses the free energy's thermal part by 12% on average (about 13-fold in a rate at 280 °C), and by far more with bulky ligands, so it's shifted to match a like calculated state where there is one. Every site is taken to cover 0.2 nm², to match the calculated one, to ignore its neighbours and to trap each molecule that strikes it while it's empty. Desorption follows from that by detailed balance. “At once” marks a constant over kT/h, about 10¹³ s⁻¹, where this theory fails and no spread is given. A reaction's rate is how fast an unreacted site is converted for good, if that were its only reaction. A product can fall back until its by-product leaves, or until a further step uses it up, which is assumed to take a second. Only the time that a site spends unreacted is counted, so a rate can exceed that step's. A layer's group that leaves as a molecule counts as lost only once it's in the gas. The rate includes the wait for a molecule, so it can't exceed the collisions, and methods that all reach that limit may still differ on the barrier. Tunnelling, other conformers and a weakly bound molecule's free gliding are left out, so the spread isn't the whole error. These are single steps on an ideal face, and not rates of growth.", "celsius": [250, 400, 550], "pressures_Pa": {"precursor": 10, "inhibitor": 100, "co-reactant": 100}}, "surfaces": {"TiC(100)": {"is": "bare TiC(100)", "work_function_eV": {"r²SCAN+rVV10": 4.5}}, "HfO₂": {"is": "amorphous HfO₂ with 6.7 OH per nm²", "note": "This is one patch of 1.2 nm² of one glass, whose sites differ from each other and from other patches'.", "slab's_band_edges_from_the_vacuum_eV": {"r²SCAN+rVV10": {"highest_filled": -5.69, "lowest_empty": -1.4}, "HSE06-D3(BJ)": {"highest_filled": -6.39, "lowest_empty": -1.07}}}}, "precursor_on_the_clean_surfaces": {"TiC(100)": {"cell": "1.21 nm², 104 atoms before the gas, 3×3 k-points and 540 eV", "whole_molecule": {"held_by": "1 bond between its Mo and the face's C, 2 bonds between its O and the face's Ti and 2 bonds between its Cl and the face's Ti", "shortest_distances_Å": {"its Mo to the face's C": 1.89, "its O to the face's Ti": 2.0, "its Cl to the face's Ti": 2.55}, "its_most_stretched_bond": "Mo–Cl, by 10%", "bader_charge_of_the_bound_molecule_e": -1.05, "binding_energy_eV": {"r²SCAN+rVV10": -3.62, "rev-vdW-DF2": -3.27, "optB88-vdW": -3.39, "spread": "0.35 eV (10%)"}, "vibrations": "calculated", "desorption": {"log10_prefactor_per_second_at_400_C": 19.2, "log10_rate_constant_per_second": {"r²SCAN+rVV10": [-14.4, -6.9, -2.2], "rev-vdW-DF2": [-11.0, -4.2, 0.0], "optB88-vdW": [-12.1, -5.1, -0.7], "spread": [3.4, 2.7, 2.2]}}}, "fastest_reaction_by_r²SCAN+rVV10_at_400_C": {"equation": "MoO₂Cl₂ → MoO₂Cl* + Cl*", "doubts": ["Some of these results are doubtful; see the notes after them."], "sort": "scission of its Mo–Cl bond", "lengths_at_its_top_Å": {"Mo–Cl, parting": 4.01}, "bader_charge_of_the_gas's_atoms_at_its_end_e": -0.93, "barrier_eV": {"r²SCAN+rVV10": 1.15, "rev-vdW-DF2": 1.07, "optB88-vdW": 1.05, "spread": "0.10 eV (9%)"}, "reaction_energy_eV": {"r²SCAN+rVV10": -2.62, "rev-vdW-DF2": -2.31, "optB88-vdW": -2.48, "spread": "0.31 eV (12%)"}, "vibrations": "calculated", "log10_prefactor_per_second_at_400_C": 13.8, "notes_on_the_results": {"doubts": ["By r²SCAN+rVV10 at 400 °C its product mostly falls back, so its rate rests on the assumed further step, and would be higher if that is quicker.", "Its saddle is very loose, or another motion's."]}}, "log10_rate_of_the_fastest_reaction_per_site_per_second": {"r²SCAN+rVV10": [-8.1, -6.0, -4.6], "rev-vdW-DF2": [-7.6, -5.6, -4.3], "optB88-vdW": [-7.2, -5.3, -4.0], "spread": [0.9, 0.7, 0.6]}, "other_reactions": [{"equation": "MoO₂Cl₂ → MoOCl₂* + O*", "doubts": ["Some of these results are doubtful; see the notes after them."], "r²SCAN+rVV10": {"reaction_energy_eV": -2.3}, "notes_on_the_results": {"doubts": ["At 400 °C its product mostly falls back.", "One of its bonds parts where no saddle was located, so its saddle is that of another stage."]}}]}, "HfO₂": {"cell": "1.19 nm², 105 atoms before the gas, 1×1 k-points and 540 eV", "doubts": ["Some of these results are doubtful; see the notes after them."], "whole_molecule": {"held_by": "2 bonds between its Mo and the face's O, 1 bond between its O and the face's Hf, 1 hydrogen bond between its Cl and the face's H and 1 hydrogen bond between its O and the face's H", "shortest_distances_Å": {"its Mo to the face's O": 2.07, "its O to the face's Hf": 2.21, "its Cl to the face's H": 2.14}, "its_most_stretched_bond": "Mo–Cl, by 9%", "bader_charge_of_the_bound_molecule_e": -0.22, "binding_energy_eV": {"r²SCAN+rVV10": -1.92, "rev-vdW-DF2": -1.5, "optB88-vdW": -1.7, "HSE06-D3(BJ)": -1.88, "ωB97M-V": -1.86, "spread": "0.42 eV (22%)"}, "vibrations": "calculated", "desorption": {"log10_prefactor_per_second_at_400_C": 18.1, "log10_rate_constant_per_second": {"r²SCAN+rVV10": [0.8, 4.7, 7.1], "rev-vdW-DF2": [4.8, 7.8, 9.7], "optB88-vdW": [3.0, 6.4, 8.5], "HSE06-D3(BJ)": [1.3, 5.0, 7.4], "ωB97M-V": [1.4, 5.1, 7.5], "spread": [4.0, 3.1, 2.6]}}}, "fastest_reaction_by_r²SCAN+rVV10_at_400_C": {"equation": "O–H* + MoO₂Cl₂ → O–MoO₂Cl* + HCl", "doubts": ["Some of these results are doubtful; see the notes after them."], "sort": "exchange of its Cl with the face's O–H", "lengths_at_its_top_Å": {"O–H, parting": 1.37, "H–Cl, forming": 1.44, "Mo–O, forming": 1.89}, "barrier_eV": {"r²SCAN+rVV10": 0.59, "rev-vdW-DF2": 0.48, "optB88-vdW": 0.54, "HSE06-D3(BJ)": 0.46, "ωB97M-V": 0.71, "spread": "0.25 eV (42%)"}, "reaction_energy_with_the_by_product_in_the_gas_eV": {"r²SCAN+rVV10": -1.02, "rev-vdW-DF2": -0.77, "optB88-vdW": -0.89, "HSE06-D3(BJ)": -1.1, "ωB97M-V": -1.01, "spread": "0.33 eV (32%)"}, "the_same_with_the_product_settled_to_a_lower_form_which_the_rates_do_not_use_eV": {"r²SCAN+rVV10": -1.22, "rev-vdW-DF2": -0.93, "optB88-vdW": -1.05, "HSE06-D3(BJ)": -1.31, "ωB97M-V": -1.21, "spread": "0.38 eV (31%)"}, "desorption_barrier_of_the_by_product_eV": {"r²SCAN+rVV10": 0.36, "rev-vdW-DF2": 0.33, "optB88-vdW": 0.36, "HSE06-D3(BJ)": 0.38, "ωB97M-V": 0.28, "spread": "0.10 eV (28%)"}, "vibrations": "calculated", "log10_prefactor_per_second_at_400_C": 12.4, "notes_on_the_results": {"doubts": ["An approximate top stands in for its transition state, so its rate is rough.", "Its top is a saddle that a separate search of ours found, and wasn't converged again here."]}}, "log10_rate_of_the_fastest_reaction_per_site_per_second": {"r²SCAN+rVV10": [4.2, 4.2, 4.1], "rev-vdW-DF2": [4.2, 4.2, 4.0], "optB88-vdW": [4.2, 4.2, 4.1], "HSE06-D3(BJ)": [4.2, 4.2, 4.1], "ωB97M-V": [4.2, 4.2, 4.1], "spread": [0.0, 0.0, 0.1]}, "other_reactions": [{"equation": "MoO₂Cl₂ → MoO₂Cl* + Cl*", "doubts": ["Some of these results are doubtful; see the notes after them."], "r²SCAN+rVV10": {"reaction_energy_eV": -1.87}, "notes_on_the_results": {"doubts": ["At 400 °C its product mostly falls back.", "One of its bonds parts where no saddle was located, so its saddle is that of another stage.", "Its saddle is very loose, or another motion's."]}}, {"equation": "O–H* + MoO₂Cl₂ → O–MoOCl₂(OH)*", "doubts": ["Some of these results are doubtful; see the notes after them."], "r²SCAN+rVV10": {"reaction_energy_eV": -1.96}, "notes_on_the_results": {"doubts": ["At 400 °C its product mostly falls back.", "Its reaction energy is that of a lower form of the product, to which no way was calculated."]}}], "notes_on_the_results": {"doubts": ["D3's coefficients for Mo switch near these structures, by a step of about 0.09 eV for each such atom, so HSE06-D3(BJ)'s values are less sure."]}}}, "inhibitor_on_the_clean_surfaces": {"TiC(100)": {"cell": "1.21 nm², 104 atoms before the gas, 3×3 k-points and 510 eV", "whole_molecule": {"held_by": "1 bond between its N and the face's Ti", "shortest_distances_Å": {"its N to the face's Ti": 2.55}, "its_most_stretched_bond": "Si–N, by 4%", "bader_charge_of_the_bound_molecule_e": -0.07, "binding_energy_eV": {"r²SCAN+rVV10": -1.09, "rev-vdW-DF2": -0.95, "optB88-vdW": -1.1, "spread": "0.15 eV (14%)"}, "vibrations": "calculated", "desorption": {"log10_prefactor_per_second_at_400_C": 18.8, "log10_rate_constant_per_second": {"r²SCAN+rVV10": [9.6, 11.7, 13.0], "rev-vdW-DF2": [11.0, 12.7, "at once"], "optB88-vdW": [9.5, 11.6, 12.9], "spread": [1.5, 1.1, null]}}}, "fastest_reaction_by_r²SCAN+rVV10_at_400_C": {"equation": "SiMe₃(NMe₂) → SiMe₃* + NMe₂*", "doubts": ["Some of these results are doubtful; see the notes after them."], "sort": "scission of its Si–NMe₂ bond", "lengths_at_its_top_Å": {"Si–N, parting": 2.0}, "bader_charge_of_the_gas's_atoms_at_its_end_e": 0.24, "barrier_eV": {"r²SCAN+rVV10": 1.42, "rev-vdW-DF2": 1.39, "optB88-vdW": 1.46, "spread": "0.07 eV (5%)"}, "top_eV": {"r²SCAN+rVV10": 0.33, "rev-vdW-DF2": 0.44, "optB88-vdW": 0.36, "spread": "0.11 eV (33%)"}, "reaction_energy_eV": {"r²SCAN+rVV10": -1.1, "rev-vdW-DF2": -0.93, "optB88-vdW": -0.94, "spread": "0.17 eV (15%)"}, "vibrations": "calculated", "log10_prefactor_per_second_at_400_C": 10.8, "notes_on_the_results": {"doubts": ["By r²SCAN+rVV10 at 400 °C its product mostly falls back, so its rate rests on the assumed further step, and would be higher if that is quicker.", "Its reaction energy is that of a lower form of the product, to which no way was calculated."]}}, "log10_rate_of_the_fastest_reaction_per_site_per_second": {"r²SCAN+rVV10": [-7.2, -7.4, -8.7], "rev-vdW-DF2": [-8.2, -8.6, -9.7], "optB88-vdW": [-7.5, -8.6, -9.7], "spread": [1.0, 1.2, 1.0]}, "other_reactions": [{"equation": "SiMe₃(NMe₂) → C₅H₁₄NSi* + H*, by C–H scission", "r²SCAN+rVV10": {"top_eV": -0.02, "reaction_energy_eV": -0.18}, "notes_on_the_results": {"doubts": ["At 400 °C its product mostly falls back."]}}]}, "HfO₂": {"cell": "1.19 nm², 105 atoms before the gas, 1×1 k-points and 540 eV", "whole_molecule": {"held_by": "1 bond between its N and the face's Hf", "shortest_distances_Å": {"its N to the face's Hf": 2.73}, "its_most_stretched_bond": "Si–N, by 4%", "bader_charge_of_the_bound_molecule_e": 0.02, "binding_energy_eV": {"r²SCAN+rVV10": -1.17, "rev-vdW-DF2": -0.89, "optB88-vdW": -1.18, "HSE06-D3(BJ)": -1.27, "ωB97M-V": -1.31, "spread": "0.42 eV (36%)"}, "vibrations": "calculated", "desorption": {"log10_prefactor_per_second_at_400_C": 19.1, "log10_rate_constant_per_second": {"r²SCAN+rVV10": [9.3, 11.5, 12.9], "rev-vdW-DF2": [12.1, "at once", "at once"], "optB88-vdW": [9.3, 11.5, 12.8], "HSE06-D3(BJ)": [8.4, 10.8, 12.3], "ωB97M-V": [8.0, 10.5, 12.0], "spread": [4.1, null, null]}}}, "fastest_reaction_by_r²SCAN+rVV10_at_400_C": {"equation": "O–H* + SiMe₃(NMe₂) → O–SiMe₃* + HNMe₂", "sort": "exchange of its NMe₂ with the face's O–H", "lengths_at_its_top_Å": {"O–H, parting": 1.67, "H–N, forming": 1.04, "Si–O, forming": 1.85}, "barrier_eV": {"r²SCAN+rVV10": 0.76, "rev-vdW-DF2": 0.59, "optB88-vdW": 0.73, "HSE06-D3(BJ)": 0.84, "ωB97M-V": 0.98, "spread": "0.39 eV (51%)"}, "top_eV": {"r²SCAN+rVV10": -0.41, "rev-vdW-DF2": -0.29, "optB88-vdW": -0.45, "HSE06-D3(BJ)": -0.43, "ωB97M-V": -0.33, "spread": "0.16 eV (39%)"}, "reaction_energy_with_the_by_product_in_the_gas_eV": {"r²SCAN+rVV10": -0.96, "rev-vdW-DF2": -0.85, "optB88-vdW": -0.94, "HSE06-D3(BJ)": -1.02, "ωB97M-V": -0.95, "spread": "0.17 eV (18%)"}, "desorption_barrier_of_the_by_product_eV": {"r²SCAN+rVV10": 0.95, "rev-vdW-DF2": 0.84, "optB88-vdW": 1.01, "HSE06-D3(BJ)": 0.97, "ωB97M-V": 0.93, "spread": "0.17 eV (18%)"}, "vibrations": "calculated", "log10_prefactor_per_second_at_400_C": 11.7}, "log10_rate_of_the_fastest_reaction_per_site_per_second": {"r²SCAN+rVV10": [0.4, -0.3, -0.6], "rev-vdW-DF2": [-0.8, -1.1, -1.4], "optB88-vdW": [0.7, 0.0, -0.4], "HSE06-D3(BJ)": [0.5, -0.1, -0.5], "ωB97M-V": [-0.4, -0.9, -1.1], "spread": [1.5, 1.1, 1.0]}, "other_reactions": [{"equation": "SiMe₃(NMe₂) → SiMe₃* + NMe₂*, with further changes of bonds", "doubts": ["Some of these results are doubtful; see the notes after them."], "r²SCAN+rVV10": {"top_eV": 0.26, "reaction_energy_eV": -1.41}, "notes_on_the_results": {"doubts": ["Bonds other than its own changed too, and the energies include that.", "Its reaction energy is that of a lower form of the product, to which no way was calculated."]}}]}}, "inhibitor_layers": {"TiC(100)": {"no_layer": "No layer was built, since by r²SCAN+rVV10 the whole molecule leaves within a second even at 100 °C, and no reaction that was found would leave a lasting product within an hour at 1 kPa and up to 400 °C."}, "HfO₂": {"height_Å": 3.5, "bonds_to_the_face": {"Si–O": {"for_each_molecule": 1.0, "mean_Å": 1.66}}, "share_of_the_face_hidden_from_above": 0.76, "widest_opening_from_above_Å": 3.5, "widest_opening_with_one_missing_Å": 5.1, "face's_protons_left_in_the_cell": {"O–H": 5}, "energy_of_adding_the_first_eV": {"r²SCAN+rVV10": -1.02, "rev-vdW-DF2": -0.89, "optB88-vdW": -1.01, "HSE06-D3(BJ)": -1.08, "ωB97M-V": -1.03, "spread": "0.19 eV (19%)"}, "loss_by_heat": {"equation": "C₃H₉OSi* + H* → C₃H₁₀OSi", "top_eV": {"r²SCAN+rVV10": 0.8, "rev-vdW-DF2": 0.73, "optB88-vdW": 0.74, "HSE06-D3(BJ)": 0.8, "ωB97M-V": 0.88, "spread": "0.15 eV (19%)"}, "note": "In r²SCAN+rVV10 its top is crossed far faster than this, and the rate is set by the escape of what leaves.", "reaction_energy_with_the_by_product_adsorbed_eV": {"r²SCAN+rVV10": 0.79, "rev-vdW-DF2": 0.72, "optB88-vdW": 0.72, "HSE06-D3(BJ)": 0.78, "ωB97M-V": 0.82, "spread": "0.10 eV (13%)"}, "reaction_energy_with_the_by_product_in_the_gas_eV": {"r²SCAN+rVV10": 2.28, "rev-vdW-DF2": 2.02, "optB88-vdW": 2.25, "HSE06-D3(BJ)": 2.31, "ωB97M-V": 2.36, "spread": "0.34 eV (15%)"}, "vibrations": "calculated", "log10_rate_per_molecule_per_second": {"r²SCAN+rVV10": [-2.8, 1.8, 4.7], "rev-vdW-DF2": [-0.3, 3.8, 6.3], "optB88-vdW": [2.0, 4.9], "HSE06-D3(BJ)": [-3.1, 1.6, 4.5], "ωB97M-V": [-3.6, 1.2, 4.2]}}, "loss_by_H₂": {"equation": "C₃H₉OSi* + H₂ → C₃H₁₀OSi + H*", "top_eV": {"r²SCAN+rVV10": 1.52, "rev-vdW-DF2": 1.53, "optB88-vdW": 1.58, "HSE06-D3(BJ)": 1.52, "ωB97M-V": 1.61, "spread": "0.09 eV (6%)"}, "reaction_energy_with_the_by_product_in_the_gas_eV": {"r²SCAN+rVV10": 2.01, "rev-vdW-DF2": 1.93, "optB88-vdW": 2.15, "HSE06-D3(BJ)": 1.98, "ωB97M-V": 1.98, "spread": "0.22 eV (11%)"}, "vibrations": "calculated", "log10_rate_per_molecule_per_second": {"r²SCAN+rVV10": [-12.2, -8.9, -6.7], "rev-vdW-DF2": [-12.3, -8.9, -6.8], "optB88-vdW": [-12.9, -9.3, -7.1], "HSE06-D3(BJ)": [-12.2, -8.8, -6.7], "ωB97M-V": [-13.1, -9.6, -7.3], "spread": [0.9, 0.8, 0.6]}}}}, "precursor_on_a_full_layer": {"HfO₂": {"note": "These take the layer as given, though r²SCAN+rVV10 doesn't show it to stay at 400 or 550 °C.", "cell": "1.19 nm², with 141 atoms in the slab and its layer, 1×1 k-points and a cutoff of 540 eV", "not_searched": ["The clean face's reaction O–H* + MoO₂Cl₂ → O–MoOCl₂(OH)* wasn't searched here."], "whole_molecule": {"held_by": "bonding of its Mo to the face's O and hydrogen bonding of its O to the face's H", "shortest_distances_Å": {"its O to the face's H": 1.75, "its Mo to the face's O": 2.07}, "height_of_its_Mo_above_the_undisturbed_layer's_highest_heavy_atom_Å": -3.2, "bader_charge_of_the_bound_molecule_e": -0.25, "binding_energy_eV": {"r²SCAN+rVV10": -1.19, "rev-vdW-DF2": -0.83, "optB88-vdW": -1.09, "HSE06-D3(BJ)": -1.43, "spread": "0.60 eV (50%)"}, "vibrations": "estimated", "desorption": {"log10_prefactor_per_second_at_400_C": 17.8, "log10_rate_constant_per_second": {"r²SCAN+rVV10": [6.8, 9.2, 10.8], "rev-vdW-DF2": [10.3, 12.0, 13.0], "optB88-vdW": [7.7, 10.0, 11.4], "HSE06-D3(BJ)": [4.5, 7.5, 9.4], "spread": [5.8, 4.5, 3.6]}}}, "fastest_reaction_by_r²SCAN+rVV10_at_400_C": {"equation": "O–H* + MoO₂Cl₂ → O–MoO₂Cl* + HCl", "doubts": ["Some of these results are doubtful; see the notes after them."], "sort": "exchange of its Cl with the face's O–H", "lengths_at_its_top_Å": {"O–H, parting": 2.22, "H–Cl, forming": 1.3, "Mo–O, forming": 1.89}, "barrier_eV": {"r²SCAN+rVV10": 0.88, "rev-vdW-DF2": 0.82, "optB88-vdW": 0.8, "HSE06-D3(BJ)": 0.85, "spread": "0.08 eV (9%)"}, "top_eV": {"r²SCAN+rVV10": -0.32, "rev-vdW-DF2": -0.01, "optB88-vdW": -0.29, "HSE06-D3(BJ)": -0.58, "spread": "0.57 eV (178%)"}, "reaction_energy_with_the_by_product_in_the_gas_eV": {"r²SCAN+rVV10": -0.33, "rev-vdW-DF2": -0.16, "optB88-vdW": -0.36, "HSE06-D3(BJ)": -0.64, "spread": "0.48 eV (145%)"}, "vibrations": "calculated and from the clean face and estimated", "log10_prefactor_per_second_at_400_C": 13.2, "notes_on_the_results": {"doubts": ["Its saddle wasn't followed down to the reactants and the products.", "In the learned potential its products didn't keep the equation's bonds while they lay together on the surface, so only their energy apart is given.", "Other bonds changed too, or an inhibitor was pushed up, and the energies include that."]}}, "log10_rate_of_the_fastest_reaction_per_site_per_second": {"r²SCAN+rVV10": [2.2, 1.5, 1.2], "rev-vdW-DF2": [-0.8, -0.8, -0.7], "optB88-vdW": [1.9, 1.3, 1.0], "HSE06-D3(BJ)": [4.0, 3.4, 2.7], "spread": [4.8, 4.2, 3.4]}, "other_reactions": [{"equation": "MoO₂Cl₂ → MoO₂Cl* + Cl*", "doubts": ["Some of these results are doubtful; see the notes after them."], "r²SCAN+rVV10": {"top_eV": 0.03}, "notes_on_the_results": {"doubts": ["At 400 °C its product mostly falls back.", "Other bonds changed too, or an inhibitor was pushed up, and the energies include that."]}}, {"equation": "O–[C₃H₉Si]* + MoO₂Cl₂ → O–MoOCl₂(O[C₃H₉Si])*, where the inhibitor's group is in square brackets", "doubts": ["Some of these results are doubtful; see the notes after them."], "r²SCAN+rVV10": {"top_eV": 0.26}, "notes_on_the_results": {"doubts": ["At 400 °C its product mostly falls back.", "Its saddle wasn't followed down to the reactants and the products."]}}]}}, "precursor_on_a_layer_with_one_molecule_missing": {"HfO₂": {"note": "These take the layer as given, though r²SCAN+rVV10 doesn't show it to stay at 400 or 550 °C.", "cell": "1.19 nm², with 129 atoms in the slab and its layer, 1×1 k-points and a cutoff of 540 eV", "doubts": ["Some of these results are doubtful; see the notes after them."], "not_searched": ["The clean face's reaction O–H* + MoO₂Cl₂ → O–MoOCl₂(OH)* wasn't searched here."], "whole_molecule": {"held_by": "bonding of its Mo to the face's O, bonding of its O to the face's Hf and hydrogen bonding of its Cl to the face's H", "shortest_distances_Å": {"its Mo to the face's O": 2.08, "its O to the face's Hf": 2.37}, "height_of_its_Mo_above_the_undisturbed_layer's_highest_heavy_atom_Å": -3.4, "bader_charge_of_the_bound_molecule_e": -0.22, "binding_energy_eV": {"r²SCAN+rVV10": -1.61, "rev-vdW-DF2": -1.21, "optB88-vdW": -1.47, "HSE06-D3(BJ)": -1.74, "spread": "0.53 eV (33%)"}, "vibrations": "estimated", "desorption": {"log10_prefactor_per_second_at_400_C": 18.7, "log10_rate_constant_per_second": {"r²SCAN+rVV10": [3.4, 6.8, 9.0], "rev-vdW-DF2": [7.2, 9.8, 11.4], "optB88-vdW": [4.7, 7.8, 9.8], "HSE06-D3(BJ)": [2.1, 5.8, 8.1], "spread": [5.1, 4.0, 3.3]}}}, "fastest_reaction_by_r²SCAN+rVV10_at_400_C": {"equation": "O–H* + MoO₂Cl₂ → O–MoO₂Cl* + HCl", "sort": "exchange of its Cl with the face's O–H", "lengths_at_its_top_Å": {"O–H, parting": 1.11, "H–Cl, forming": 1.7, "Mo–O, forming": 1.92}, "barrier_eV": {"r²SCAN+rVV10": 0.75, "rev-vdW-DF2": 0.68, "optB88-vdW": 0.69, "HSE06-D3(BJ)": 0.73, "spread": "0.07 eV (9%)"}, "top_eV": {"r²SCAN+rVV10": -0.85, "rev-vdW-DF2": -0.54, "optB88-vdW": -0.78, "HSE06-D3(BJ)": -1.02, "spread": "0.48 eV (56%)"}, "reaction_energy_with_the_by_product_in_the_gas_eV": {"r²SCAN+rVV10": -0.74, "rev-vdW-DF2": -0.57, "optB88-vdW": -0.72, "HSE06-D3(BJ)": -0.94, "spread": "0.37 eV (50%)"}, "desorption_barrier_of_the_by_product_eV": {"r²SCAN+rVV10": 0.41, "rev-vdW-DF2": 0.37, "optB88-vdW": 0.47, "HSE06-D3(BJ)": 0.44, "spread": "0.10 eV (24%)"}, "vibrations": "calculated and from the clean face and estimated", "log10_prefactor_per_second_at_400_C": 13.2}, "log10_rate_of_the_fastest_reaction_per_site_per_second": {"r²SCAN+rVV10": [4.2, 4.1, 3.6], "rev-vdW-DF2": [3.6, 2.5, 1.8], "optB88-vdW": [4.2, 3.9, 3.2], "HSE06-D3(BJ)": [4.2, 4.2, 4.0], "spread": [0.6, 1.7, 2.2]}, "other_reactions": [{"equation": "MoO₂Cl₂ → MoO₂Cl* + Cl*", "doubts": ["Some of these results are doubtful; see the notes after them."], "notes_on_the_results": {"doubts": ["Its top is a constrained structure, and no saddle.", "At 400 °C its product mostly falls back.", "No top was located before its product, and none is given. A constrained structure beyond that product stands in for one in its rates, which would be about the same without it.", "Other bonds changed too, or an inhibitor was pushed up, and the energies include that."]}}, {"equation": "O–[C₃H₉Si]* + MoO₂Cl₂ → O–MoOCl₂(O[C₃H₉Si])*, where the inhibitor's group is in square brackets", "r²SCAN+rVV10": {"top_eV": 0.53, "reaction_energy_eV": -1.46}}], "notes_on_the_results": {"doubts": ["D3's coefficients for Mo switch near these structures, by a step of about 0.12 eV for each such atom, so HSE06-D3(BJ)'s values are less sure."]}}}, "comparison": {"about": "These are calculated steps on ideal slabs, and no forecast of whether or where a film grows, even where the methods agree. A rule that we built on such steps called 22 of 50 published cases of selective deposition rightly (44%), where always saying “no selectivity” gets 25. What follows comes from the same states as the rates above. The precursor's uptake is how often an empty site gains it for at least a second. Where the bound molecule stays that long, every collision is assumed to count, less any that a calculated saddle before that state turns back. Otherwise it's the collisions times the chance of its likeliest reaction that leaves its central atom there. It has a range where a product can fall back or carry that atom off, or where the whole molecule, if it ignored its neighbours, would fill most sites but leaves within a second, as the further step that uses that state up takes a second or no time. Where r²SCAN+rVV10 has a by-product leave within that second, its calculated exit is the further step, and gives no range. By our own criterion the inhibitor stays where a lone molecule takes the layer's form within 100 s at 100 Pa, and then can't return to the gas within a second. A form that loses an H to a metal, or an acidic one to a bare metallic nitride's N or a metal's adsorbed O (whose hop to the metal is assumed), stays instead unless it's over 0.2 eV uphill in free energy, with that H adsorbed or gone as H₂ at 0.1 Pa, and always where we lack the H's energy. The layer is then taken to be complete, unless heat removes one of its molecules, or takes one over the top of a scission on a metal (other than a β hydrogen's), within a second, which may only thin it, and the precursor then has no rate. Nor has it where a form that wouldn't last crosses such a top, or loses one of two fragments other than H, sooner than it returns to the gas. Otherwise, where no form stays the surface is taken to be clean, though a few molecules may still break there, and where only another form does, whose layer wasn't calculated, the precursor has no rate. A layer is full by our own cut-off on what a further molecule gains, and a missing molecule's site is as it was before the inhibitor came. Further bonds, cross-links and reactions of a molecule's leftover ligands are left out, and only a few sorts of loss were searched. A form that has given off a by-product is assumed not to return, though on a hydroxylated oxide it might, by taking a neighbouring OH's proton.", "the_inhibitor's_fate": {"TiC(100)": {"r²SCAN+rVV10": ["reacts too slowly to stay", "doesn't stay", "doesn't stay"], "rev-vdW-DF2": ["reacts too slowly to stay", "doesn't stay", "doesn't stay"], "optB88-vdW": ["reacts too slowly to stay", "doesn't stay", "doesn't stay"]}, "HfO₂": {"r²SCAN+rVV10": ["stays", "thins or decomposes", "thins or decomposes"], "rev-vdW-DF2": ["stays", "thins or decomposes", "thins or decomposes"], "optB88-vdW": ["stays", "thins or decomposes", "thins or decomposes"], "HSE06-D3(BJ)": ["stays", "thins or decomposes", "thins or decomposes"], "ωB97M-V": ["stays", "thins or decomposes", "thins or decomposes"]}}, "log10_of_the_precursor's_uptake_on_TiC(100)_over_that_on_HfO₂": {"without the inhibitor": {"r²SCAN+rVV10": [0.0, 0.0, 0.0], "rev-vdW-DF2": [0.0, 0.0, "-4.2 to 0.1"], "optB88-vdW": [0.0, 0.0, 0.0], "spread": [0.0, 0.0, 4.2]}}, "at_400_C": {"the inhibitor": "By r²SCAN+rVV10, on TiC(100) the inhibitor doesn't stay, and on HfO₂ it thins or decomposes. On HfO₂ heat removes a better-held molecule of the layer in about 10^-2 s (C₃H₉OSi* + H* → C₃H₁₀OSi, +2.3 eV). What that leaves can differ from the calculated gap.", "without the inhibitor": "By r²SCAN+rVV10, on TiC(100) the precursor binds by 3.6 eV and stays, and is assumed to be taken up at every collision, which is an upper limit, as any barrier on its way in is left out. On HfO₂ the precursor is taken up by reacting (O–H* + MoO₂Cl₂ → O–MoO₂Cl* + HCl), at very roughly 10^4 s⁻¹. On HfO₂ the top is approximate, so the rate is rough. Its calculated uptake is within tenfold on the two by all 3 methods. It's over 1 s⁻¹ on both by all 3 methods."}}}